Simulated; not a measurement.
{"formula": "PbCrO4", "space_group": "P2_1/c", "property": "relaxed structure and ground state", "method": {"name": "rev-vdW-DF2", "program": "VASP 6.6.1", "in_general": "The crystal is relaxed with density functional theory in VASP, a plane-wave PAW code, using rev-vdW-DF2, a nonlocal van der Waals functional, with spin. DFT starts from a learned potential's guess (PET-MAD or PET-OMat) where that lies near the starting structure, and from the starting structure too where the guess goes far. A few collinear magnetic orders are tried wherever a moment survives, and the relaxation keeps the starting symmetry unless such an order lowers it. All this is at 0 K, for perfectly ordered crystals, without zero-point energy, spin–orbit coupling or a Hubbard U. VASP gives the energies, forces and stresses, and our own optimiser moves the atoms and the cell, with the stress corrected for the finite cutoff.", "caveats": ["Spin–orbit coupling, which is left out, may narrow this gap. In our tests on 186 insulators with lead, pooled over methods from PBE and r²SCAN to hybrids and G₀W₀, it took 0.3 eV off the gap in the median, and up to 1.4."]}, "values": {"volume_Å3_per_atom": 14.79, "density_g_per_cm3": 6.05, "formation_energy_eV_per_atom": -1.798, "band_gap_eV": 1.81, "least_direct_gap_eV": 1.89, "magnetic_order": "none"}, "structure": {"cell": {"a": 6.825, "b": 7.463, "c": 8.751, "beta": 127.22}, "sites": [["Pb", "4e", 0.1773, 0.1437, 0.2777], ["Cr", "4e", 0.321, 0.6648, 0.2017], ["O", "4e", 0.1426, 0.6549, 0.6249], ["O", "4e", 0.1942, 0.5092, 0.2513], ["O", "4e", 0.3455, 0.5984, 0.0325], ["O", "4e", 0.396, 0.2123, 0.1116]], "relaxed_in": "rev-vdW-DF2", "starting_structure": "a measured one from the Crystallography Open Database", "before_relaxation": {"space_group": "P2_1/c", "cell": {"a": 6.799, "b": 7.438, "c": 8.727, "beta": 127.11}, "sites": [["Pb", "4e", 0.1756, 0.1455, 0.2787], ["Cr", "4e", 0.3192, 0.6636, 0.2011], ["O", "4e", 0.1355, 0.6575, 0.6245], ["O", "4e", 0.1964, 0.5042, 0.2538], ["O", "4e", 0.3437, 0.5999, 0.0295], ["O", "4e", 0.396, 0.2141, 0.1141]]}}, "measured": ["Measured at an unlisted temperature: a = 6.799 Å, b = 7.438 Å, c = 8.727 Å and β = 127.11° (Effenberger and Pertlik, Zeitschrift für Kristallographie, 1986; COD 9015975). The relaxed volume is 0.8% larger. In the measured cell, the relaxed fractional coordinates put every atom within 0.05 Å of its measured place."], "notes_on_the_results": {"notes": ["Relaxed PbCrO₄: space group P2_1/c, 24 atoms in the primitive cell, 14.79 Å³ per atom, 6.05 g/cm³", "Neighbours: Pb has 8 O at 2.54 to 2.81 Å [1 more O at 3.16 Å]. Cr has 4 O (1 at 1.65 and 3 at 1.66 Å) [CrO₄ tetrahedron, angles 105 to 112°]. O1 has 1 Cr at 1.66 Å and 2 Pb at 2.54 and 2.81 Å. O2 has 1 Cr at 1.66 Å and 2 Pb at 2.59 and 2.75 Å. O3 has 1 Cr at 1.66 Å and 2 Pb at 2.54 and 2.63 Å. O4 has 1 Cr at 1.65 Å and 2 Pb at 2.58 and 2.69 Å. The shortest Pb–Cr distance is 3.32 Å.", "Formation energy: −1.798 eV per atom, from fcc Pb (space group Fm-3m), antiferromagnetic bcc Cr (space group Im-3m) and O₂ molecules.", "Magnetism: no moments survive from a start with parallel spins.", "Band gap (rev-vdW-DF2): 1.81 eV, indirect, from a point near k = (0.46, 0, −0.28) to the zone-boundary point k = (0.5, 0, 0). At their nearest, the two edges' k-points lie 0.29 Å⁻¹ apart. The least direct gap is 1.89 eV, at a point near k = (0.49, 0.02, −0.17). Spin–orbit coupling, which is left out, may narrow this gap. In our tests on 186 insulators with lead, pooled over methods from PBE and r²SCAN to hybrids and G₀W₀, it took 0.3 eV off the gap in the median, and up to 1.4. Here k is in the reciprocal axes of the conventional cell."]}, "run_times": {"this_calculation": ["The learned potential PET-OMat, first guess at the structure, which DFT may not use (24 atoms): 9 s on 4 vCPUs (AMD EPYC).", "VASP, rev-vdW-DF2 single point (24 atoms, 16 k-points, spin-polarised, light settings): 2.4 min on 32 vCPUs (AMD EPYC).", "The learned potential PET-OMat, finite-difference Hessian to precondition DFT's relaxation, 2 runs (24 atoms): 10 to 11 s each on 4 vCPUs (Intel Xeon).", "VASP, rev-vdW-DF2 relaxation, 2 runs (24 atoms): 8.3 min (16 k-points, 7 steps) and 14 min (60 k-points, 3 steps) on 32 vCPUs.", "VASP, rev-vdW-DF2 single point with band energies (24 atoms, 36 k-points, bands at 163 k-points): 18 min on 32 vCPUs (Intel Xeon).", "Together these used 23 vCPU-hours."]}}